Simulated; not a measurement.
{"formula": "PdCr6S8", "space_group": "R-3", "property": "band gap", "method": {"name": "HSE06, without phonons or spin–orbit coupling", "program": "dft", "known_error": "In our tests on 44 magnetic insulators of 3d metals, HSE06 missed the measured gap, mostly an edge of absorption, by 0.7 eV on average, and was usually too wide."}, "notes": ["HSE06's band edges were sought on its k-mesh, at points where the ground state's bands lie at or near their edges, and where its own levels pointed to a narrower gap. So a place that symmetry doesn't fix is usually taken from those bands, and is only rough.", "HSE06 can open a false gap in a magnetic chalcogenide, pnictide or intermetallic compound of V, Cr, Fe, Co or Ni that is really a metal, or make a real gap far too wide: in one of our tests three times the measured one.", "Coordinates of k are in the reciprocal axes of the conventional cell.", "The remaining notes are on the crystal's structure and ground state.", "r²SCAN can choose the wrong magnetic order, or give one to a crystal that really has none."], "caution": "The crystal's structure or ground state is in some doubt; see the notes after the results.", "values": {"band_gap_eV": 0.55, "gap_type": "indirect", "valence_top_at": "Γ", "conduction_bottom_at": "near k = (0, 0, 1.25)", "least_direct_gap_eV": 0.86, "least_direct_gap_at": "near k = (0.03, 0, 1.19)"}, "structure": {"cell": {"a": 9.531, "c": 10.254}, "sites": [["Pd", "3a", 0, 0, 0], ["Cr", "18f", 0.0167, 0.1865, 0.3801], ["S", "6c", 0, 0, 0.224], ["S", "18f", 0.0369, 0.4018, 0.2598]], "relaxed_in": "r²SCAN", "starting_structure": "a calculated one from the Alexandria database"}, "ground_state": {"method": "r²SCAN", "program": "dft", "energy_above_hull_meV_per_atom": 149, "band_gap_eV": 0.13, "magnetic_order": "antiferromagnetic"}, "notes_on_the_results": {"notes": ["The remaining notes are on the crystal's structure and ground state.", "Calculated moments can open a gap as narrow as this crystal's in one that is really a metal, as r²SCAN's do in TaSe₂, though a real gap may also be wider."]}, "run_times": {"this_property": ["HSE06 single point with band energies, 4 runs (15 atoms, 32 k-points, spin-polarised): from 80 s (bands at 7 k-points) to 87 s (bands at 6 k-points) on 16 vCPUs (AMD EPYC), summing to 5.5 min.", "PBEsol+U single point, 2 runs (15 atoms, 3×3×3 k-mesh, spin-polarised): 12 to 13 s each on 4 vCPUs (AMD EPYC).", "PBEsol+U search for the lowest filling of the orbitals (15 atoms, 3×3×3 k-mesh, spin-polarised, light settings): 15 s on 4 vCPUs (AMD EPYC).", "Together these used 91 vCPU-minutes."]}}